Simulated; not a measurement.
{"formula": "V6Si5", "space_group": "Ibam", "property": "pair of antisites", "of": {"defect": "Si and V on each other's sites", "charge": 0}, "method": {"name": "r²SCAN supercell, relaxed in a fixed cell", "program": "dft", "known_error": "It wasn't checked against measurement; in seven tests a larger cell changed it by up to 0.34 eV, and may change it by more where the two atoms aren't neighbours or leave their sites."}, "notes": ["Those differ slightly, which adds to the error of any difference between the runs, and can by itself fail a check.", "Two nearby atoms of unlike elements, from among Si and V, were exchanged in a ferrimagnetic supercell of 110 atoms that repeats every 11.3 Å, and all atoms were relaxed in the fixed cell.", "An element's sites are numbered in the order in which the structure lists them.", "The remaining notes are on the crystal's structure and ground state.", "r²SCAN can give a metal moments that are too large, or that the real one lacks, and can choose the wrong order."], "values": {"energy_to_exchange_two_nearby_atoms_eV": 2.97}, "structure": {"cell": {"a": 7.46, "b": 15.864, "c": 4.806}, "sites": [["V", "8g", 0, 0.3107, 0.25], ["V", "8j", 0.116, 0.1429, 0], ["V", "8j", 0.2466, 0.4349, 0], ["Si", "4a", 0, 0, 0.25], ["Si", "8j", 0.0898, 0.5635, 0], ["Si", "8j", 0.2013, 0.7862, 0]], "relaxed_in": "r²SCAN", "starting_structure": "a measured one from the Crystallography Open Database"}, "ground_state": {"method": "r²SCAN", "program": "dft", "energy_above_hull_meV_per_atom": 6, "magnetic_order": "ferrimagnetic"}, "notes_on_the_results": {"notes": ["The cheapest pair is Si2–V1 (2.42 Å), whose exchange takes 2.97 eV.", "The mean distance to the atoms that were nearest to each site goes from 2.44 to 2.49 Å with V on Si2's site (2 Si and 4 V, which end at 2.35 to 2.65 Å) and from 2.46 to 2.48 Å with Si on V1's site (3 V and 5 Si, which end at 2.33 to 2.72 Å).", "It changes the crystal's net moment by −0.50 μB.", "A learned potential (PET-OMat) gave DFT its first guesses, and found no other low minimum by pushing the atoms around this pair, leaving aside any in which it goes back. Also relaxed: Si1–V1 (4.79 Å), 0.36 eV higher; Si1–V1 (5.48 Å), 0.38 eV higher; Si1–V1 (5.36 Å), 0.39 eV higher; Si1–V1 (4.93 Å), 0.39 eV higher; Si1–V3 (2.47 Å), 0.40 eV higher; Si2–V3 (2.35 Å), 0.43 eV higher; Si3–V1 (2.46 Å), 0.44 eV higher; Si3–V1 (2.56 Å), 0.52 eV higher; Si2–V2 (2.53 Å), 0.68 eV higher; Si1–V2 (2.71 Å), 0.71 eV higher; Si3–V2 (2.62 Å), 0.91 eV higher; Si3–V3 (2.39 Å), 0.94 eV higher; and 3 more. A further pair was relaxed only with that potential, which puts Si3–V2 (2.65 Å) higher, though it can misrank them."]}, "run_times": {"this_property": ["The learned potential PET-OMat, relaxations of a supercell with an antisite pair (110 atoms, 17 defect positions): 61 s on 16 vCPUs (AMD EPYC).", "r²SCAN relaxation in a fixed cell, 15 runs (110 atoms, 12 k-points, spin-polarised): from 3.9 min (4 steps) to 8.8 min (6 steps) on 16 vCPUs, summing to 88 min.", "r²SCAN single point, 33 runs (spin-polarised): from 2.1 min (22 atoms, 500 k-points) to 7.6 min (110 atoms, 12 k-points) on 16 vCPUs (AMD EPYC), summing to 2.0 h.", "r²SCAN single point (22 atoms, 60 k-points, spin-polarised): 34 s on 4 vCPUs (AMD EPYC).", "r²SCAN single point (110 atoms, 100 k-points, spin-polarised): 17 min on 32 vCPUs (AMD EPYC).", "r²SCAN relaxation in a fixed cell, with its SCF unconverged (110 atoms, 12 k-points, spin-polarised, 4 steps): 1.8 h on 16 vCPUs (AMD EPYC).", "r²SCAN relaxation in a fixed cell (110 atoms, 12 k-points, spin-polarised, 6 steps): 5.8 h on 32 vCPUs (Intel Xeon).", "r²SCAN relaxation in a fixed cell (110 atoms, 12 k-points, spin-polarised, 5 steps): 70 min on 16 vCPUs (AMD EPYC).", "Together these used 297 vCPU-hours.", "Its runs, timed or not, include those on the perfect crystal."]}}